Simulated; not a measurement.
{"title": "Selective deposition: binding and first reactions of hexyne [3-hexyne] on β-Si₃N₄(0001) with 6.0 OH and 6.0 NH per nm²", "notation": "A star marks what is bound to the surface. ·H marks a molecule or ligand that has taken up a hydrogen.", "series": [{"series": "Selective deposition: hexyne [3-hexyne] on each surface", "what_changes": "the surface"}, {"series": "Selective deposition: each inhibitor on β-Si₃N₄(0001) with 6.0 OH and 6.0 NH per nm²", "what_changes": "the inhibitor"}], "method": {"slab": "The slab was cut from the bulk crystal, with five atomic planes. Its lowest layers are held at the bulk's places, and their cut bonds are capped with H. Its top was annealed with the learned potential PET-MAD-S 1.6, and r²SCAN+rVV10 then chose among several forms. For this record DFT relaxed all but the 60 held atoms of the slab's 150 (Si₄₅N₆₀H₃₆O₉), in a periodic cell of 13.16 by 13.16 Å at 120° (1.50 nm²) that is 30 Å high.", "dft": "Plane-wave PAW DFT, with a cutoff of 540 eV (around which the plane waves fade out), the Γ point alone, Gaussian smearing of 0.01 eV and a dipole correction. Each gas is one molecule in a box, at the same cutoff. Structures were converged on r²SCAN+rVV10's own forces, to 0.03 eV/Å unless a doubt says otherwise, by our optimiser, in which a learned potential only chooses the next point. Each energy is then a single point with a search for lower electronic states, magnetic ones included. The values in HSE06-D3(BJ), optB88-vdW, rev-vdW-DF2 and ωB97M-V are such single points on r²SCAN+rVV10's structures, and not those methods' own minima or saddles. ωB97M-V was run only where r²SCAN+rVV10 gives the slab a gap of over 1.2 eV in all the states concerned.", "search_for_poses": "Poses of the whole molecule were proposed by the learned potential PET-MAD-S 1.6.0 and another learned potential, from 240 starts and by brief heating. DFT relaxed 7 of the lowest. The bound state is the lowest that stayed whole, of those and of the reactions' own starts, and a lower one may exist.", "search_for_reactions": "The sorts of reaction were chosen by rule, from the molecule's groups and the face's sites. Each was searched with the potential PET-MAD (PET-MAD-S 1.6, learned from r²SCAN without spin), with D3(BJ) added, from many docked starts at a few sites of each kind and from the lowest poses, by climbing from half-made bonds and by driving them. A second search with a learned potential proposed further paths. DFT followed the likeliest paths of the likeliest sorts, going by their tops and by how firmly their products are held. A product is its own path's, where one was joined, and a lower one may lie at another site. A saddle has a negative curvature in DFT, and was followed down on both sides. No barrier was searched for between the gas, the bound state and a path's own start. A lower path, or another reaction altogether, may exist.", "warnings": "The optimiser's points go through the program's interface for dynamics, which can warn of a trajectory's energy whenever the search jumps to an unrelated structure. A real change of electronic state at a given structure shows against its single point, and is then listed as a doubt.", "states": "All of these are r²SCAN+rVV10's, unless a key names another method. An atom's number is its place in the cell, and a bonded neighbour is any atom within about 1.3 times the sum of the covalent radii, which at a saddle can be a mere contact. Energies count from the surface before the step, with any arriving gas far away. An imaginary wavenumber is from DFT's curvature along a direction that the optimiser's model gave, so its size is a lower limit. A slab's gap and edges are those of the whole thin slab at its k-points, surface states and underside included, so they aren't the material's own. Where a molecule has no bound empty level, its LUMO is a state of its box. The dipole is the whole cell's, and is positive where its positive end is on top. Lists of vibrations hold the other atoms still, and so can give a smaller imaginary one. Positions are those of the molecule and the atoms that hold it, with the vacuum along +z."}, "known_errors": ["This method's transition states missed our check against measurements: r²SCAN+rVV10 put 18 of 19, mostly of small molecules on silicon and metals, lower against the gas than experiments do, and was off by 0.38 eV on average (76% of their mean size, or 3.7 decades in a rate at 250 °C), and rev-vdW-DF2 by 0.30 eV (59%). A second check judged r²SCAN+rVV10's mean errors by pass marks that we fixed beforehand. Its measurements are mostly of small molecules, and its desorptions mostly of weakly bound ones, near 200 K. The 55 free-energy barriers to desorption from metals were 22% off, mostly too high, which passes, but is no better than guessing one value for all (rev-vdW-DF2 was 30% off, mostly too low, and misses). Without Au and Ag r²SCAN+rVV10's error is 32%, which would miss. The 31 on bare oxides and graphite were 18% off, which passes (rev-vdW-DF2 was 29% off, and misses). The 20 prefactors of desorption were 1.5 decades off, mostly too high, which only just passes, but is no better than guessing one value for all. The 16 free-energy barriers to a first reaction on metals were 26% off, mostly too low, which misses (rev-vdW-DF2 was 26% off, mostly too low, and misses). The 14 free-energy barriers to a layer's decomposition on metals were 51% off, mostly too high, which misses, and is no better than guessing one value for all (rev-vdW-DF2 was 50% off, and misses). The worst was four times too high, in a perfect layer that left its fragments no free site, and 3 more layers gave no value. The 10 chances that a precursor reacts at a collision were 4.2 decades off, too high in 8, which misses, and is no better than guessing one value for all (rev-vdW-DF2 was 4.0 decades off, too high in 8, and misses). About half of those references are our estimates from the dose that saturates a face, whereas the calculation is for its best site. The 12 chances that H₂ or CH₄ reacts at a collision with a metal were 1.6 decades off, too high in 12, which passes (rev-vdW-DF2 was 1.0 decades off, too high in 10, and passes). The 43 full layers' densities were 27% off, which misses. On metals the outcome was right for 42 of 43 molecules that react on heating, and 18 of 27 that leave whole, which misses. Another 5 of its slowest cases hadn't ended. No rate was checked for a precursor of Mo, Ru or Hf, on a native oxide, or for any precursor on a layer.", "In r²SCAN+rVV10, 39 bound states moved by 0.02 eV on average (1% of the binding), and by 0.2 eV at most. The tops of 34 fastest reactions moved by 0.11 eV (11% of the barrier): four were lower by 0.1 to 0.5 eV, and three were higher, the worst by 0.8 and 1.2 eV. Once a slower reaction's top fell by 0.5 eV, which made it the fastest. Both searches share their potentials and their rules for sites, so they can miss the same path.", "Outside the rates, energies are electronic ones, extrapolated to no smearing, with no zero-point, thermal or entropy terms and no spin–orbit coupling. They hold for this slab and coverage, and the slab's size wasn't varied for this case.", "The face is one ideal slab, without steps, defects or impurities other than any that its description names, and it carries one such molecule in each cell.", "These are calculated steps on ideal slabs, and no forecast of whether or where a film grows, even where the methods agree. A rule that we built on such steps called 22 of 50 published cases of selective deposition rightly (44%), where always saying “no selectivity” gets 25.", "The hydroxylated Si₃N₄ slab isn't in its lowest form. The values here count from the slab as it was prepared, unless they say otherwise."], "binding": {"value": {"quantity": "adsorption energy, which is negative where it binds. With its sign turned it's the barrier to desorption, if none lies in the way of adsorption", "eV": {"r²SCAN+rVV10": -0.65, "HSE06-D3(BJ)": -0.67, "optB88-vdW": -0.75, "rev-vdW-DF2": -0.57, "ωB97M-V": -0.69}, "agreement": "The slab's 5 methods with dispersion agree on the sign, and span 0.18 eV, or 28% of r²SCAN+rVV10's value."}, "relaxed_poses_above_the_lowest_in_r²SCAN+rVV10_eV": "0.00, 0.00, 0.03, 0.05, 0.06, 0.09, 0.09. These are the relaxations' own energies, before any search for a lower magnetic state.", "held_by": "no bond or hydrogen bond, going by distances", "shortest_distances_Å": {"its C to the face's H": 2.1}, "states": {"the surface alone": {"bonded_neighbours_Å": {"H148": "O145 0.97"}, "bader_charges_e": {"H148": 0.61}, "gap_eV": {"r²SCAN+rVV10": 4.69, "HSE06-D3(BJ)": 5.07}, "band_edges_from_the_vacuum_eV": {"r²SCAN+rVV10": {"highest_filled": -6.61, "lowest_empty": -1.92}, "HSE06-D3(BJ)": {"highest_filled": -7.25, "lowest_empty": -2.17}}, "dipole_e_Å": -1.2}, "the free molecule": {"bonded_neighbours_Å": {"C151": "H159 1.09, H157 1.09, H158 1.09, C152 1.53", "C153": "C154 1.21, C152 1.45", "C154": "C153 1.21, C155 1.45"}, "bader_charges_e": {"C151": 0.06, "C153": -0.21, "C154": -0.21}, "homo_lumo_gap_eV": {"r²SCAN+rVV10": 5.93, "HSE06-D3(BJ)": 6.21}}, "the bound molecule": {"bonded_neighbours_Å": {"H148": "O145 0.98", "C151": "H158 1.09, H157 1.09, H159 1.09, C152 1.53", "C153": "C154 1.21, C152 1.46", "C154": "C153 1.21, C155 1.46"}, "bader_charges_e": {"H148": 0.62, "C151": 0.05, "C153": -0.22, "C154": -0.24, "sum over the atoms from the gas": 0.05}, "gap_eV": {"r²SCAN+rVV10": 4.69, "HSE06-D3(BJ)": 5.07}, "dipole_e_Å": -0.77}}, "vibrations": {"method": "r²SCAN+rVV10, harmonic, with imaginary wavenumbers written as negative", "moving_atoms": "C6H10", "zero_point_energy_less_the_reactants_eV": 0.03, "wavenumbers_per_cm": [3130, 3125, 3113, 3108, 3054, 3038, 3036, 3033, 3015, 2990, 2299, 1500, 1497, 1489, 1487, 1459, 1456, 1399, 1393, 1341, 1324, 1289, 1276, 1158, 1105, 1098, 1076, 1075, 989, 931, 781, 775, 694, 519, 502, 384, 313, 233, 209, 168, 131, 114, 109, 74, 70, 50, 31, 18]}, "positions_Å": "O145 0.13 5.18 14.29; H148 0.35 4.66 15.09; C151 -2.32 5.26 16.83; C152 -2.00 3.86 16.30; C153 -0.61 3.48 16.52; C154 0.56 3.27 16.73; C155 1.95 2.99 17.05; C156 2.15 1.59 17.63; H157 -2.14 5.32 17.90; H158 -3.36 5.51 16.63; H159 -1.69 6.01 16.34; H160 -2.23 3.82 15.23; H161 -2.66 3.12 16.77; H162 2.55 3.09 16.14; H163 2.31 3.74 17.75; H164 1.59 1.48 18.56; H165 3.20 1.41 17.84; H166 1.80 0.83 16.93"}, "reactions": [{"sort": "addition of the face's O–H across its C≡C bond", "equation": "O–H* + hexyne → O–(hexyne·H)*", "reacting_bonds": {"where_the_path's_search_began": "at an OH bonded to one Si, with that group's own hydrogen", "bonds_to_form": ["H148–C153", "C154–O145"], "bonds_to_break": ["O145–H148"]}, "outcome": "One saddle was found on the path. The product has a lower form, which a learned potential found and DFT relaxed, and the way to it wasn't calculated. The reaction energy is that form's.", "values": [{"quantity": "barrier, from the bound molecule to the highest saddle", "eV": {"r²SCAN+rVV10": 1.84, "HSE06-D3(BJ)": 1.99, "optB88-vdW": 1.73, "rev-vdW-DF2": 1.69, "ωB97M-V": 2.1}, "agreement": "The slab's 5 methods with dispersion span 0.41 eV, or 22% of r²SCAN+rVV10's value."}, {"quantity": "energy of the highest saddle, from the reactants apart", "eV": {"r²SCAN+rVV10": 1.19, "HSE06-D3(BJ)": 1.32, "optB88-vdW": 0.98, "rev-vdW-DF2": 1.12, "ωB97M-V": 1.41}, "agreement": "The slab's 5 methods with dispersion agree on the sign, and span 0.43 eV, or 36% of r²SCAN+rVV10's value."}, {"quantity": "reaction energy with all the products on the surface, from the reactants apart", "eV": {"r²SCAN+rVV10": -1.48, "HSE06-D3(BJ)": -1.54, "optB88-vdW": -1.52, "rev-vdW-DF2": -1.39, "ωB97M-V": -1.47}, "agreement": "The slab's 5 methods with dispersion agree on the sign, and span 0.15 eV, or 10% of r²SCAN+rVV10's value."}], "states": [{"state": "the path's start", "is": "a minimum", "energy_eV": -0.61, "lengths_Å": {"H148–C153": 2.04, "C154–O145": 3.05, "O145–H148": 0.98}, "bonded_neighbours_Å": {"O145": "H148 0.98, Si91 1.63", "H148": "O145 0.98", "C153": "C154 1.21, C152 1.46", "C154": "C153 1.21, C155 1.46"}, "bader_charges_e": {"O145": -1.49, "H148": 0.62, "C153": -0.23, "C154": -0.24, "sum over the atoms from the gas": 0.05}, "gap_eV": {"r²SCAN+rVV10": 4.68, "HSE06-D3(BJ)": 5.07}, "dipole_e_Å": -0.78}, {"state": "the saddle", "is": "a saddle", "energy_eV": 1.19, "lengths_Å": {"H148–C153": 1.17, "C154–O145": 2.39, "O145–H148": 1.65}, "angles_deg": {"O145–H148–C153": 136, "H148–O145–C154": 47}, "imaginary_wavenumber_per_cm": 737, "bonded_neighbours_Å": {"O145": "Si91 1.59", "H148": "C153 1.17", "C153": "H148 1.17, C154 1.26, C152 1.49", "C154": "C153 1.26, C155 1.43"}, "bader_charges_e": {"O145": -1.51, "H148": 0.34, "C153": 0.13, "C154": -0.39, "sum over the atoms from the gas": 0.43}, "gap_eV": {"r²SCAN+rVV10": 2.24, "HSE06-D3(BJ)": 3.22}, "dipole_e_Å": -0.16}, {"state": "the path's end", "is": "a minimum", "energy_eV": -1.34, "lengths_Å": {"H148–C153": 1.09, "C154–O145": 1.41, "O145–H148": 2.42}, "bonded_neighbours_Å": {"O145": "C154 1.41, Si91 1.64", "H148": "C153 1.09", "C153": "H148 1.09, C154 1.34, C152 1.50", "C154": "C153 1.34, C155 1.49, O145 1.41"}, "bader_charges_e": {"O145": -1.45, "H148": 0.01, "C153": -0.02, "C154": 0.4, "sum over the atoms from the gas": 0.62}, "gap_eV": {"r²SCAN+rVV10": 4.62, "HSE06-D3(BJ)": 4.93}, "dipole_e_Å": -0.75}, {"state": "the settled product", "bonded_neighbours_Å": {"O145": "C154 1.40, Si91 1.64", "H148": "C153 1.09", "C153": "H148 1.09, C154 1.33, C152 1.49", "C154": "C153 1.33, C155 1.49, O145 1.40"}, "bader_charges_e": {"O145": -1.45, "H148": 0.01, "C153": -0.02, "C154": 0.41}, "gap_eV": {"r²SCAN+rVV10": 4.65, "HSE06-D3(BJ)": 4.96}, "dipole_e_Å": -0.79}], "vibrations_at_its_top": {"method": "r²SCAN+rVV10, harmonic, with imaginary wavenumbers written as negative", "moving_atoms": "C6H11O", "zero_point_energy_less_the_reactants_eV": -0.1, "wavenumbers_per_cm": [3146, 3131, 3112, 3105, 3068, 3049, 3035, 3034, 3026, 2932, 2240, 1976, 1497, 1492, 1491, 1476, 1455, 1401, 1395, 1386, 1348, 1343, 1290, 1236, 1140, 1105, 1094, 1082, 1037, 987, 935, 884, 799, 761, 756, 715, 578, 497, 468, 349, 337, 305, 230, 216, 165, 143, 130, 113, 93, 80, 47, 29, 25, -740]}, "positions_Å": {"the saddle": "Si91 1.10 5.16 13.06; O145 0.11 5.10 14.31; H148 -0.08 6.47 15.21; C151 0.61 8.35 18.24; C152 -0.02 8.16 16.87; C153 0.33 6.86 16.23; C154 1.03 5.83 16.39; C155 1.83 4.68 16.66; C156 1.05 3.39 16.91; H157 0.28 7.57 18.93; H158 0.33 9.31 18.66; H159 1.70 8.32 18.17; H160 0.31 8.95 16.18; H161 -1.11 8.23 16.90; H162 2.59 4.56 15.88; H163 2.39 4.98 17.57; H164 0.35 3.51 17.74; H165 1.74 2.58 17.13; H166 0.49 3.14 16.02", "the settled product": "Si91 1.16 5.14 13.00; O145 0.13 5.06 14.28; H148 -0.16 7.38 15.10; C151 -0.82 7.91 17.81; C152 0.50 7.42 17.20; C153 0.28 6.76 15.88; C154 0.48 5.48 15.56; C155 0.97 4.37 16.43; C156 -0.14 3.38 16.77; H157 -1.34 8.58 17.12; H158 -0.65 8.44 18.74; H159 -1.49 7.07 18.00; H160 1.00 6.75 17.90; H161 1.16 8.28 17.06; H162 1.78 3.85 15.91; H163 1.40 4.78 17.35; H164 0.26 2.53 17.33; H165 -0.61 2.98 15.87; H166 -0.92 3.85 17.37"}}, {"sort": "addition of the face's N–H across its C≡C bond", "equation": "N–H* + hexyne → N–(hexyne·H)*", "outcome": "All the structures that it had calculated, on any proposed path, were then linked to their near neighbours. The top that is given is the highest structure on the lowest such chain from the whole molecule to a product of this sort, perhaps at another site. That product lies at about +0.1 eV in r²SCAN+rVV10, but the products that are given are the first search's. Any doubts or notes on a saddle or a path are the first search's.", "doubts": ["Its top is the highest structure on the lowest way through all that DFT's search calculated, and may be no true saddle."], "values": [{"quantity": "barrier, from the bound molecule to the approximate top", "eV": {"r²SCAN+rVV10": 2.44, "HSE06-D3(BJ)": 2.61, "optB88-vdW": 2.36, "rev-vdW-DF2": 2.32}, "agreement": "The slab's 4 methods with dispersion span 0.29 eV, or 12% of r²SCAN+rVV10's value."}, {"quantity": "energy of the approximate top, from the reactants apart", "eV": {"r²SCAN+rVV10": 1.79, "HSE06-D3(BJ)": 1.94, "optB88-vdW": 1.61, "rev-vdW-DF2": 1.75}, "agreement": "The slab's 4 methods with dispersion agree on the sign, and span 0.33 eV, or 18% of r²SCAN+rVV10's value."}, {"quantity": "reaction energy with all the products on the surface, from the reactants apart", "eV": {"r²SCAN+rVV10": -0.41, "HSE06-D3(BJ)": -0.46, "optB88-vdW": -0.42, "rev-vdW-DF2": -0.29, "ωB97M-V": -0.38}, "agreement": "The slab's 5 methods with dispersion agree on the sign, and span 0.17 eV, or 41% of r²SCAN+rVV10's value."}], "states": [{"state": "the approximate top", "lengths_Å": {"H132–C154": 1.14, "C153–N99": 3.39, "N99–H132": 2.3}, "bonded_neighbours_Å": {"N99": "Si85 1.66, Si72 1.67", "H132": "C154 1.14", "C153": "C154 1.26, C152 1.41", "C154": "H132 1.14, C153 1.26, C155 1.50"}, "bader_charges_e": {"N99": -2.29, "H132": 0.26, "C153": -0.43, "C154": 0.19}, "gap_eV": {"r²SCAN+rVV10": 0.79, "HSE06-D3(BJ)": 1.71}, "dipole_e_Å": 0.19}, {"state": "the surface after the step", "is": "a minimum", "energy_eV": -0.41, "lengths_Å": {"H129–C154": 1.08, "C153–N105": 1.45, "N105–H129": 2.69}, "bonded_neighbours_Å": {"N105": "C153 1.45, Si92 1.75, Si69 1.79", "H129": "C154 1.08", "C153": "C154 1.35, C152 1.52, N105 1.45", "C154": "H129 1.08, C153 1.35, C155 1.51"}, "bader_charges_e": {"N105": -1.94, "H129": 0.04, "C153": 0.29, "C154": -0.12, "sum over the atoms from the gas": 0.36}, "gap_eV": {"r²SCAN+rVV10": 4.56, "HSE06-D3(BJ)": 4.86}, "band_edges_from_the_vacuum_eV": {"r²SCAN+rVV10": {"highest_filled": -5.83, "lowest_empty": -1.27}, "HSE06-D3(BJ)": {"highest_filled": -6.37, "lowest_empty": -1.51}}, "dipole_e_Å": -0.66}]}], "rates": {"about": "Rates are by transition-state theory, from each named method's energies on r²SCAN+rVV10's structures, with a value for each temperature. The spread is the range of the methods' logarithms. rev-vdW-DF2 and optB88-vdW are close kin, so their agreement shows little. Gases are ideal, with their translation, rigid rotation, symmetry number and spin. Calculated vibrations are r²SCAN+rVV10's harmonic ones, of the whole molecule and of the surface's light atoms that it engages. A small imaginary one counts as real, and any under 50 cm⁻¹ is raised to that. Estimated vibrations come from a rule of ours, which turns a gas's rigid motions into soft vibrations and is fitted to calculated ones, so their prefactors are only typical ones. On 919 calculated states, most of them outside that fit, it misses the free energy's thermal part by 12% on average (about 13-fold in a rate at 280 °C), and by far more with bulky ligands, so it's shifted to match a like calculated state where there is one. Every site is taken to cover 0.2 nm², to match the calculated one, to ignore its neighbours and to trap each molecule that strikes it while it's empty. Desorption follows from that by detailed balance. “At once” marks a constant over kT/h, about 10¹³ s⁻¹, where this theory fails and no spread is given. A reaction's rate is how fast an unreacted site is converted for good, if that were its only reaction. A product can fall back until its by-product leaves, or until a further step uses it up, which is assumed to take a second. Only the time that a site spends unreacted is counted, so a rate can exceed that step's. The rate includes the wait for a molecule, so it can't exceed the collisions, and methods that all reach that limit may still differ on the barrier. Tunnelling, other conformers and a weakly bound molecule's free gliding are left out, so the spread isn't the whole error. These are single steps on an ideal face, and not rates of growth.", "celsius": [150, 250, 350, 450], "gas_pressure_Pa": 10, "log10_collisions_with_a_site_per_second": [4.5, 4.4, 4.4, 4.3], "the_whole_molecule": {"vibrations": "calculated", "entropy_of_adsorption_J_per_mol_K_at_250_C_and_1_bar": -166, "desorption": {"log10_prefactor_per_second_at_250_C": 16.9, "arrhenius_activation_energy_eV_at_250_C": {"r²SCAN+rVV10": 0.54, "rev-vdW-DF2": 0.46, "optB88-vdW": 0.64, "HSE06-D3(BJ)": 0.56, "ωB97M-V": 0.58}, "log10_rate_constant_per_second": {"r²SCAN+rVV10": [10.4, 11.7, 12.5, 13.1], "rev-vdW-DF2": [11.4, 12.5, "at once", "at once"], "optB88-vdW": [9.2, 10.7, 11.7, 12.4], "HSE06-D3(BJ)": [10.2, 11.5, 12.3, 12.9], "ωB97M-V": [10.0, 11.3, 12.2, 12.8], "spread": [2.2, 1.8, null, null]}}, "log10_share_of_sites_taken_if_it_did_not_react": {"r²SCAN+rVV10": [-6.0, -7.3, -8.1, -8.7], "rev-vdW-DF2": [-7.0, -8.1, -8.8, -9.3], "optB88-vdW": [-4.8, -6.3, -7.3, -8.0], "HSE06-D3(BJ)": [-5.7, -7.1, -8.0, -8.6], "ωB97M-V": [-5.5, -6.9, -7.8, -8.5], "spread": [2.2, 1.8, 1.5, 1.3]}}, "reactions": [{"equation": "O–H* + hexyne → O–(hexyne·H)*", "vibrations": "calculated", "over_its_transition_state_from_the_bound_molecule": {"log10_prefactor_per_second_at_250_C": 12.6, "arrhenius_activation_energy_eV_at_250_C": {"r²SCAN+rVV10": 1.73, "rev-vdW-DF2": 1.57, "optB88-vdW": 1.62, "HSE06-D3(BJ)": 1.87, "ωB97M-V": 1.98}, "log10_rate_constant_per_second": {"r²SCAN+rVV10": [-8.0, -4.1, -1.4, 0.5], "rev-vdW-DF2": [-6.1, -2.6, -0.1, 1.6], "optB88-vdW": [-6.7, -3.0, -0.5, 1.3], "HSE06-D3(BJ)": [-9.7, -5.4, -2.5, -0.4], "ωB97M-V": [-11.1, -6.5, -3.5, -1.2], "spread": [5.0, 3.9, 3.4, 2.8]}}, "log10_reverse_rate_constant_per_second": {"r²SCAN+rVV10": [-16.3, -10.5, -6.6, -3.7], "rev-vdW-DF2": [-14.3, -8.9, -5.2, -2.5], "optB88-vdW": [-14.3, -8.9, -5.2, -2.5], "HSE06-D3(BJ)": [-18.5, -12.3, -8.1, -5.0], "ωB97M-V": [-18.7, -12.5, -8.2, -5.1], "spread": [4.4, 3.6, 3.0, 2.6]}, "log10_chance_that_a_colliding_molecule_reacts_before_it_leaves": {"r²SCAN+rVV10": [-18.4, -15.7, -13.9, -12.5], "rev-vdW-DF2": [-17.5, -15.0, -13.3, -12.0], "optB88-vdW": [-15.9, -13.7, -12.2, -11.1], "HSE06-D3(BJ)": [-19.9, -16.9, -14.9, -13.4], "ωB97M-V": [-21.0, -17.8, -15.6, -14.0], "spread": [5.1, 4.1, 3.4, 2.9]}, "log10_rate_per_site_per_second_if_it_were_the_only_reaction": {"r²SCAN+rVV10": [-13.9, -11.3, -9.5, -8.2], "rev-vdW-DF2": [-13.1, -10.6, -8.9, -7.7], "optB88-vdW": [-11.5, -9.3, -7.8, -6.7], "HSE06-D3(BJ)": [-15.4, -12.5, -10.5, -9.0], "ωB97M-V": [-16.6, -13.4, -11.3, -9.7], "spread": [5.1, 4.1, 3.5, 3.0]}}, {"equation": "N–H* + hexyne → N–(hexyne·H)*", "note": "An approximate top stands in for its transition state, so its rate is rough.", "vibrations": "calculated and estimated", "over_its_transition_state_from_the_bound_molecule": {"log10_prefactor_per_second_at_250_C": 12.2, "log10_rate_constant_per_second": {"r²SCAN+rVV10": [-15.7, -10.4, -6.7, -4.1], "rev-vdW-DF2": [-14.2, -9.2, -5.7, -3.2], "optB88-vdW": [-14.7, -9.5, -6.0, -3.5], "HSE06-D3(BJ)": [-17.7, -11.9, -8.1, -5.3], "spread": [3.5, 2.7, 2.4, 2.1]}}, "log10_rate_per_site_per_second_if_it_were_the_only_reaction": {"r²SCAN+rVV10": [-21.7, -17.6, -14.9, -12.9], "rev-vdW-DF2": [-21.2, -17.2, -14.5, -13.0], "optB88-vdW": [-19.4, -15.8, -13.4, -12.0], "HSE06-D3(BJ)": [-23.4, -19.0, -16.0, -13.9], "spread": [4.0, 3.2, 2.6, 1.9]}}]}, "notes_on_the_results": {"doubts": ["The crystal's own narrow channels run straight through the slab, to its held back. Its lowest empty level lies at its back."]}, "run_times": ["placing of the adsorbate's starts, by geometry alone: 5 s on 4 vCPUs (AMD EPYC).", "relaxations with a learned potential, and not DFT, 2 runs (166 atoms): 2 to 58 s each on one shared H100.", "anneals by molecular dynamics, and relaxations with a learned potential, and not DFT, 3 runs (166 atoms): 17 to 55 s each on one shared H100.", "search for poses with the learned potential PET-MAD-S 1.6.0 and D3 (166 atoms): 2,076 s on 16 vCPUs (AMD EPYC).", "r²SCAN+rVV10 relaxation, with the learned potential PET-MAD choosing the steps, 14 runs (150 to 166 atoms): 42 to 119 s each on 16 vCPUs (AMD EPYC).", "r²SCAN+rVV10 single point, with a search for lower electronic states, 14 runs (150 to 166 atoms): 46 to 239 s each on 16 vCPUs (AMD EPYC, Intel Xeon).", "r²SCAN+rVV10 relaxation of a molecule in the DFT code, with the learned potential PET-MAD choosing the steps (16 atoms): 26 s on 8 vCPUs (AMD EPYC).", "r²SCAN+rVV10 single point of a molecule in the DFT code, with a search for lower electronic states (16 atoms): 35 s on 8 vCPUs (AMD EPYC).", "search for the step's paths with the learned potential PET-MAD and D3(BJ), 2 runs (166 atoms): 5,868 to 8,742 s each on 16 vCPUs (AMD EPYC, Intel Xeon).", "first guesses at the step's saddles with the learned potential PET-MAD and D3(BJ), 2 runs (166 atoms): 579 to 680 s each on 16 vCPUs (AMD EPYC, Intel Xeon).", "searches for saddles and their ends with a learned potential, and not DFT, 6 runs (166 atoms): 24 to 669 s each on one shared H100.", "turning groups about their bonds, with no energies, 2 runs: 2 to 3 s each on 4 vCPUs (AMD EPYC).", "checks of the proposed structures with the learned potential PET-MAD and D3(BJ), 2 runs (166 atoms): 230 to 265 s each on 8 vCPUs (AMD EPYC).", "r²SCAN+rVV10 search for saddles and their ends in the DFT code, with the learned potential PET-MAD choosing the steps, 2 runs (166 atoms): 1,962 to 11,219 s each on 16 vCPUs (AMD EPYC).", "rev-vdW-DF2 single point, with a search for lower electronic states, 6 runs (150 to 166 atoms): 41 to 90 s each on 16 vCPUs (AMD EPYC).", "optB88-vdW single point, with a search for lower electronic states, 6 runs (150 to 166 atoms): 40 to 92 s each on 16 vCPUs (AMD EPYC).", "HSE06-D3(BJ) single point, with a search for lower electronic states, 5 runs (150 to 166 atoms): 17 to 21 s each on one H200.", "ωB97M-V single point, with a search for lower electronic states (166 atoms): 40 s on one H100.", "rev-vdW-DF2 single point of a molecule in the DFT code, with a search for lower electronic states (16 atoms): 27 s on 8 vCPUs (AMD EPYC).", "optB88-vdW single point of a molecule in the DFT code, with a search for lower electronic states (16 atoms): 27 s on 8 vCPUs (AMD EPYC).", "HSE06-D3(BJ) single point of a molecule in the DFT code, with a search for lower electronic states (16 atoms): 35 s on 8 vCPUs (AMD EPYC).", "ωB97M-V single point of a molecule in the DFT code, with a search for lower electronic states (16 atoms): 96 s on 8 vCPUs (AMD EPYC).", "ωB97M-V single point, with a search for lower electronic states, 4 runs (150 to 166 atoms): 26 to 46 s each on one H200.", "rev-vdW-DF2 single points on 3 structures in the DFT code, with a search for lower electronic states (166 atoms): 224 s on 16 vCPUs (AMD EPYC).", "optB88-vdW single points on 3 structures in the DFT code, with a search for lower electronic states (166 atoms): 222 s on 16 vCPUs (AMD EPYC).", "HSE06-D3(BJ) single points on 3 structures in the DFT code, with a search for lower electronic states (166 atoms): 43 s on one H200.", "ωB97M-V single points on 3 structures in the DFT code, with a search for lower electronic states (166 atoms): 112 s on one H200.", "search for the lowest product with the learned potential PET-MAD and D3(BJ) (166 atoms): 1,231 s on 16 vCPUs (AMD EPYC).", "r²SCAN+rVV10 search near a path's top in the DFT code, with the learned potential PET-MAD choosing the steps (166 atoms): 284 s on 16 vCPUs (AMD EPYC).", "r²SCAN+rVV10 search near a path's top in the DFT code, with the learned potential PET-MAD choosing the steps (166 atoms): 115 s on one H200.", "r²SCAN+rVV10 force constants by finite differences in the DFT code, 10 runs (150 to 166 atoms): 141 to 953 s each on 16 vCPUs (AMD EPYC).", "r²SCAN+rVV10 force constants by finite differences in the DFT code (16 atoms): 436 s on 8 vCPUs (AMD EPYC).", "HSE06-D3(BJ) single point, with a search for lower electronic states (166 atoms): 297 s on 16 vCPUs (Intel Xeon)."]}